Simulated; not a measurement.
{"formula": "TaON", "space_group": "C2/m", "property": "point defect", "of": {"defect": "Co on Ta's site", "site": ["Ta", "4i", 0.1885, 0, 0.8049]}, "method": {"name": "r²SCAN supercell at one k-point, searched from several starting structures in PBEsol, corrected for its size, and set against HSE06's band edges", "program": "VASP 6.6.1, with our DFT code for the band edges and the permittivity, and pydefect 0.10.1 for the correction", "known_error": "Twenty-nine levels of Ti to Cu, nearly all in tetrahedral semiconductors, were 0.2 eV from measured ones on average, but both in gaps of over 3.5 eV were 0.8 too high; formation energies were 0.5 eV off for Schottky and Frenkel pairs, nearly all in halides, and a like calculation of neutral oxygen vacancies was 0.8 eV off."}, "notes": ["N₂ and O₂ are taken as no richer than at 1000 K and 1 bar, and all else is at 0 K.", "The remaining notes are on the crystal's structure and ground state.", "A real form can lie above another if it is made at high pressure or temperature. DFT can also misrank two forms, as r²SCAN puts rutile above anatase, and hcp Co above bcc.", "The gap in r²SCAN is typically 20 to 30% too narrow, by our tests."], "caution": "Some of these results are doubtful; see the notes after them.", "structure": {"cell": {"a": 13.063, "b": 3.857, "c": 6.722, "beta": 107.68}, "sites": [["Ta", "4i", 0.1023, 0, 0.2078], ["Ta", "4i", 0.1885, 0, 0.8049], ["O", "4i", 0.1403, 0, 0.5065], ["O", "4i", 0.3649, 0, 0.7892], ["N", "4i", 0.0543, 0, 0.863], ["N", "4i", 0.2586, 0, 0.1476]], "relaxed_in": "r²SCAN", "starting_structure": "a measured one from the Crystallography Open Database"}, "values": {"host_band_gap_eV": 3.38, "stable_charges": [2, 1, 0, -1, -2, -3, -4], "transition_levels": [{"charges": "+2/+1", "above_valence_band_eV": 0.2, "below_conduction_band_eV": 3.17}, {"charges": "+1/0", "above_valence_band_eV": 0.75, "below_conduction_band_eV": 2.62}, {"charges": "0/-1", "above_valence_band_eV": 1.13, "below_conduction_band_eV": 2.25}, {"charges": "-1/-2", "above_valence_band_eV": 1.52, "below_conduction_band_eV": 1.85}, {"charges": "-2/-3", "above_valence_band_eV": 2.04, "below_conduction_band_eV": 1.34}, {"charges": "-3/-4", "above_valence_band_eV": 3.3, "below_conduction_band_eV": 0.08}], "formation_energy_with_fermi_level_at_valence_band_top_eV": {"+2": 5.0, "+1": 5.21, "0": 5.96, "-1": 7.09, "-2": 8.62, "-3": 10.65, "-4": 13.95}, "formation_energy_with_fermi_level_in_mid_gap_eV": 5.24, "growth_for_these_energies": {"favours_the_defect": "most", "chemical_potentials_from_elements_at_0_K_eV": {"Co": 0.0, "Ta": -1.74}, "in_equilibrium_with": ["elemental Co", "N₂ gas at 1000 K and 1 bar", "solid Ta₃O₆N from the Materials Project"]}, "unpaired_electrons": {"+2": 0, "+1": 1, "0": 2, "-1": 1, "-2": 0, "-3": 3, "-4": 2}, "capture_of_a_carrier": {"charge_before": -1, "captures": "electron", "zero_phonon_line_eV": 1.85, "relaxation_energy_eV": 0.54, "mean_phonon_energy_meV": 78, "huang_rhys_factor": 6.9, "classical_barrier_to_nonradiative_capture_eV": 0.79, "emission_peak_if_radiative_eV": 1.31, "emission_width_at_300_K_eV": 0.51}}, "ground_state": {"method": "r²SCAN", "program": "our DFT code", "energy_above_hull_meV_per_atom": 42, "magnetic_order": "none"}, "notes_on_the_results": {"notes": ["Charges from +2 to −4 were calculated, in a supercell of 72 atoms whose images lie 9.7 Å apart. There, at one mean-value k-point, away from Γ, VASP relaxed 35 defect structures with PBEsol, and then, with r²SCAN, the best at each charge that the defect held. A relaxation stops, often at its first step in the second functional, once it is predicted to gain under 4 meV more in the first or 8 meV in the second, and that gain is counted. One that runs out of steps may have up to 50 meV left. The size correction (after Kumagai and Oba) uses a static permittivity of 31 to 41 by axis. Of two sites it is on the one that is lowest at a charge of −2, by 0.43 eV in PBEsol. Its other charges were started only there, and on another site its levels may differ.", "Aligned by the mean electrostatic potential, HSE06's valence-band top lies 0.51 eV below r²SCAN's, and its conduction-band bottom 0.24 eV above r²SCAN's, whose gap is 2.63 eV with the supercell's settings. These values leave out spin–orbit coupling, which hardly changes the ground state's gap. Unless it is said below, a deep level stays put while those edges move, so its depth changes by that edge's shift.", "At a charge of −2, it has 4 N at 1.92 to 1.99 Å and 2 O at 1.95 to 2.13 Å, where Ta had 1 O at 1.91 Å and 4 N at 1.91 to 2.21 Å. At a charge of −3, with three unpaired electrons and 87% of the atoms' spin on one Co, it has 3 N at 1.93 to 2.05 Å and 1 O at 1.94 Å, where Ta had 1 O at 1.91 Å and 4 N at 1.91 to 2.21 Å (of which 1 N is now 2.41 Å away). At a charge of −1, with one unpaired electron and 71% of the atoms' spin on one Co, it has 4 N at 1.81 to 1.96 Å and 1 O at 1.95 Å, where Ta had 1 O at 1.91 Å and 4 N at 1.91 to 2.21 Å. At a charge of 0, with two unpaired electrons and 87% of the atoms' spin on one Co and one N, it has 4 N at 1.69 to 1.98 Å and 1 O at 1.95 Å, where Ta had 1 O at 1.91 Å and 4 N at 1.91 to 2.21 Å. At a charge of −4, with two unpaired electrons and 86% of the atoms' spin on one Co, it has 4 N at 1.92 to 2.19 Å and 1 O at 2.23 Å, where Ta had 1 O at 1.91 Å and 4 N at 1.91 to 2.21 Å, and lies 0.4 Å off the site.", "At a charge of −1 the defect can capture an electron from the conduction-band bottom, which frees 1.85 eV. The atoms then move, by 1.7 amu^½ Å in mass-weighted distance, and give 0.54 eV to phonons, so the emission peaks at 1.31 eV. Of that relaxation, 0.24 eV is the correction for the cell's size, mostly for the ions' polarisation beyond it. The motion and its forces are only those within the cell. By the forces that set off that motion, the phonons' mean energy is 78 meV, and so the Huang–Rhys factor is 6.9. That makes the band 0.48 eV wide at half its height in the cold, and 0.51 eV at 300 K. The two states' parabolas cross 0.79 eV up, which is the classical barrier to capture without light. Any error in HSE06's gap passes into these energies. Stiff modes rule the phonons' mean energy, so the Huang–Rhys factor is a lower bound. This isn't the light of a transition within Co's own d or f shells, which wasn't calculated. In our tests in GaN, this method's emission peaks were 0.15 to 0.9 eV too low.", "Where Co has a partly filled d or f shell, its levels are less sure, since r²SCAN misplaces such a shell. That near the valence-band top, and at so high a charge, (+2/+1) may not lie in the gap at all, given the error of the correction for the cell's size. That near the conduction-band bottom, and at so high a charge, (−3/−4) may not lie in the gap at all, given the error of the correction for the cell's size.", "The level (+2/+1) lies inside r²SCAN's own valence band, and would leave the gap if it moved with that edge to HSE06's. The level (−3/−4) lies inside r²SCAN's own conduction band, and would leave the gap if it moved with that edge to HSE06's. By this method, the last hole at a charge of +2 is bound hardly more deeply, if at all, than one that traps itself in the perfect crystal, which gains perhaps 0.16 eV with its self-interaction avoided. So it may belong or pass to the host, and that charge may not be stable. Its structure at a charge of +2 and +1 isn't described here, and may differ by bonds that are broken or made. Only the nearest neighbours are listed, so longer bonds may be left out. In such a compound of Ta, HSE06's gap may be too wide as well as too narrow, and the levels' depths err with it. The edges' error also passes into the formation energies of charged states, and of those with a shallow or localised carrier.", "The remaining notes are on the crystal's structure and ground state.", "The crystal lies 42 meV per atom above another structure of this formula, a measured one (COD 1525454) in space group P2_1/c."]}, "run_times": {"this_property": ["Our DFT code, r²SCAN single point (12 atoms, 72 k-points): 8 s on 4 vCPUs (AMD EPYC).", "Our DFT code, HSE06 single point with band energies (12 atoms, 72 k-points, bands at 7 k-points): 78 s on 16 vCPUs (AMD EPYC).", "Our DFT code, r²SCAN single point with band energies (12 atoms, 135 k-points, bands at 4 k-points): 10 s on 4 vCPUs (AMD EPYC).", "Our DFT code, r²SCAN DFPT Γ-point phonons, permittivity and Born charges with their ground state (12 atoms, 96 k-points, further k-points of its own for the field's response): 35 s on 16 vCPUs (AMD EPYC).", "pydefect, finite-size charge corrections, 44 runs: 2 to 3 s each on 4 vCPUs, summing to 98 s.", "Its runs, timed or not, include those on the perfect crystal, and any on an element, but not those behind its hull of competing phases."]}}